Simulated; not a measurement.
{"formula": "Na2(OH)F", "space_group": "P2_1/m", "property": "effective masses", "method": {"name": "r²SCAN+rVV10 without spin–orbit coupling or phonons, as the bare bands' conductivity masses, averaged over each edge's carriers at 300 K", "program": "The DFT code and BoltzTraP2 26.3.1", "known_error": "We have no test on bands as narrow as its holes', whose masses depend strongly on the functional, and whose real carriers often hop as small polarons, while in our tests the electrons' masses of 12 semiconductors were 8% off HSE06's."}, "notes": ["A carrier's mass is the harmonic mean over directions.", "The distance to the next band is the least at one k-point, among the states within 0.1 eV of the edge.", "Values are capped at 50 mₑ. A heavier mass is only rough, and the interpolation's noise can make it far too light.", "The remaining notes are on the crystal's structure and ground state.", "The gap in r²SCAN+rVV10 is typically 20 to 30% too narrow, by our tests."], "structure": {"cell": {"a": 5.568, "b": 3.328, "c": 6.553, "beta": 116.85}, "sites": [["Na", "2e", 0.1997, 0.25, 0.4544], ["Na", "2e", 0.2287, 0.25, 0.9601], ["O", "2e", 0.7417, 0.25, 0.2708], ["H", "2e", 0.5783, 0.25, 0.2862], ["F", "2e", 0.7611, 0.25, 0.7709]], "relaxed_in": "r²SCAN+rVV10", "starting_structure": "a calculated one from the Alexandria database"}, "values": {"electron_mass_mₑ": 0.54, "electron_masses_by_direction_mₑ": {"at 10° from a": 0.53, "at 10° from the normal to the ab plane": 0.54, "along b": 0.55}, "electron_density_of_states_mass_mₑ": 0.54, "effective_density_of_conduction_states_at_300_K_per_cm3": 9.9e+18, "conduction_bottom_at": "Γ", "distance_to_the_next_conduction_band_eV": 3.38, "hole_mass_mₑ": 3.1, "hole_masses_by_direction_mₑ": {"along b": 1.1, "at 2° from [101]": 18, "at 8° from [10−1]": "over 50"}, "hole_density_of_states_mass_mₑ": 7.8, "effective_density_of_valence_states_at_300_K_per_cm3": 5.5e+20, "valence_top_at": "Γ", "distance_to_the_next_valence_band_eV": 0.03}, "ground_state": {"method": "r²SCAN+rVV10", "program": "dft", "energy_above_hull_meV_per_atom": 50, "magnetic_order": "none"}, "notes_on_the_results": {"notes": ["Holes, whose edge lies at Γ: 1.10 mₑ along b, 18.3 at 2° from [101] and 220 at 8° from [10−1], with a harmonic mean of 3.11. Their density-of-states mass, with all bands and valleys, is 7.80 mₑ. At the edge's own wavevector, the next band lies 0.14 eV lower. Among the states within 0.1 eV of the edge, that vertical distance falls to about 0.03 eV."]}, "run_times": {"this_property": ["r²SCAN+rVV10 single point with band energies, 5 runs (10 atoms, 96 k-points): from 4 s (bands at 320 k-points) to 8 s (bands at 254 k-points) on 16 vCPUs (Intel Xeon), summing to 28 s.", "BoltzTraP2, band interpolation and Boltzmann transport (10 atoms, 4 bands, 644 irreducible k-points): 10 s on 4 vCPUs (Intel Xeon).", "Together these used 8.1 vCPU-minutes."]}}